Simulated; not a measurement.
{"formula": "Ba3ZnTa2O9", "space_group": "P-3m1", "property": "spin–orbit splittings at the band edges", "method": {"name": "r²SCAN with spin–orbit coupling", "program": "dft", "known_error": "In our tests on 11 semiconductors with no atom heavier than tellurium, r²SCAN's split-off energies were typically 5% under the measured ones (in Carrier and Wei, arXiv:cond-mat/0403409), while its gaps are usually too narrow, and its spin splittings have had only one test against measurement (Sakano et al., arXiv:1205.3005)."}, "notes": ["The bands, and so the gap, were made self-consistent with spin–orbit coupling, with no atom moved.", "The crystal has an inversion, which with time reversal keeps every level twofold, so no band's spins are split.", "The remaining notes are on the crystal's structure and ground state.", "In a wide-gap oxide of Ti, V, Nb, Ta, Mo or W, the gap in r²SCAN is typically 0 to 15% below the measured edge of absorption, by our tests.", "With spin–orbit coupling a gap in r²SCAN is usually too narrow, so it needn't be nearer the real one than the gap without."], "values": {"r²SCAN_gap_without_the_coupling_eV": 3.99, "r²SCAN_gap_with_the_coupling_eV": 3.87, "valence_top_at": "A", "conduction_bottom_at": "Γ", "valence_spin_splitting_meV": 0, "valence_spin_splitting_coefficient_α_eV_Å": 0, "conduction_split_off_energy_eV": 0.33, "conduction_spin_splitting_meV": 0, "conduction_spin_splitting_coefficient_α_eV_Å": 0}, "structure": {"cell": {"a": 5.784, "c": 7.115}, "sites": [["Ba", "1a", 0, 0, 0], ["Ba", "2d", "1/3", "2/3", 0.3384], ["Zn", "1b", 0, 0, 0.5], ["Ta", "2d", "1/3", "2/3", 0.8245], ["O", "3e", 0.5, 0, 0], ["O", "6i", 0.1724, 0.8276, 0.6765]], "relaxed_in": "r²SCAN", "starting_structure": "a calculated one from the Materials Project"}, "ground_state": {"method": "r²SCAN", "program": "dft", "energy_above_hull_meV_per_atom": 0, "magnetic_order": "none"}, "notes_on_the_results": {"notes": ["Without the coupling, the conduction edge at Γ has three levels within 167 meV. With it, the second pair of levels there lies 160 meV higher than the first, and the third 431 meV higher. That fits one threefold level which the crystal field has split, with a split-off energy of 326 meV, though the levels' orbitals weren't examined.", "Without the coupling, the valence edge isn't a threefold level that lies clear of the other bands, so it gets no split-off energy."]}, "run_times": {"this_property": ["r²SCAN+SOC single point with band energies (15 atoms, 4×4×4 k-mesh, with a search for the band edges over many further k-points): 18 s on 16 vCPUs (AMD EPYC)."]}}